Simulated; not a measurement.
{"series": "Cu on Zr's site in different crystals", "what_changes": "the host, in order of its band gap", "about": "These values are gathered from the members' own records, and the series may have further members that aren't given here. A pair of members is compared in the methods that have both. The methods disagree on it if two put it in opposite orders, each by more than any stated margin, and it's otherwise too close to tell if one is within that margin. Signs are counted likewise. A percentage is null where the mean size is within the margin. Agreement between methods doesn't show that they're right.", "quantities": [{"quantity": "the donor level, at which it stops being positive, in eV below the conduction-band bottom", "methods_and_checks": ["Each member is one guest atom in a supercell at one k-point, corrected for the cell's size, and usually by a larger cell in r²SCAN, which in narrow gaps has four. With VASP its structures were searched for in PBEsol and relaxed in r²SCAN, with rVV10 where that is named. The hybrids HSE06 and DD-RSH-CAM, in our DFT code, start mainly from those and from each other's, and r²SCAN's levels are set against HSE06's band edges, so the three aren't independent. Spin–orbit coupling is left out. Where an element has several sites, members may be on different ones. A value that isn't settled is left out, and the members' own records have further doubts. On 104 measured levels r²SCAN was 14% of the gap off on average, which passed our mark. It missed on 3d metals on a site and in Ge. On 105 measured levels HSE06 was 13% of the gap off on average, which passed our mark. It missed on 3d metals on a site, on interstitials and in Ge. On 98 measured levels DD-RSH-CAM was 16% of the gap off on average, which passed our mark. It missed on 3d metals on a site, on interstitials, in Ge, on single acceptors, on interstitial hydrogen and on 3d metals. The tests of the method as it's run here weren't blind: the calculation, and our rules for which values count, were refined after results on those cases had been seen, though nothing was fitted to them. In earlier blind tests against measurement, all three passed our mark on hydrogen and missed it on single donors, and r²SCAN passed it on 3d metals and missed it on single acceptors. A level in the gap is never negative, so the tally of signs says nothing here."], "members": [{"member": "ZrO2 (P2_1/c)", "note": "It is (+1/−1) in r²SCAN. It is (+1/−2) in HSE06 and DD-RSH-CAM. It was also given starting structures that our other runs suggested, which other members may have lacked.", "r²SCAN": 3.97, "HSE06": 3.9, "DD-RSH-CAM": 4.25}, {"member": "HfZrO4 (Cmmm)", "note": "It is (+2/−1) in r²SCAN. It is (+2/0) in HSE06.", "r²SCAN": 4.77, "HSE06": 4.7, "DD-RSH-CAM": 4.9}, {"member": "HfZrO4 (P-1)", "note": "It is (+1/−1) in r²SCAN and HSE06. It is (+1/−2) in DD-RSH-CAM. It was also given starting structures that our other runs suggested, which other members may have lacked.", "r²SCAN": 4.23, "HSE06": 4.12, "DD-RSH-CAM": 4.46}, {"member": "ZrO2 (Pca2_1)", "note": "It is (+1/−1) in r²SCAN and HSE06. It is (+1/−2) in DD-RSH-CAM.", "r²SCAN": 4.35, "HSE06": 4.22, "DD-RSH-CAM": 4.65}, {"member": "HfZrO4 (P2_1)", "note": "It is (+1/−1) in r²SCAN and HSE06. It isn't settled in DD-RSH-CAM. It was also given starting structures that our other runs suggested, which other members may have lacked.", "r²SCAN": 4.62, "HSE06": 4.5}, {"member": "ZrO2 (P4_2/nmc)", "note": "It is (+1/−1) in r²SCAN. It is (+3/−2) in HSE06 and DD-RSH-CAM. At a charge of +7 the larger supercell gave no usable energy for its lowest state. It was also given starting structures that our other runs suggested, which other members may have lacked.", "r²SCAN": 4.12, "HSE06": 4.02, "DD-RSH-CAM": 4.34}, {"member": "ZrSiO4 (I4_1/amd)", "note": "It is (+1/−1) in HSE06. It is (+1/−2) in DD-RSH-CAM. It isn't settled in r²SCAN. It has no larger supercell.", "HSE06": 5.4, "DD-RSH-CAM": 5.99}], "agreement": {"margin": 0.05, "all methods": {"on_each_member's_sign": {"agree": 7, "disagree": 0}, "on_each_pair's_order": {"agree": 20, "disagree": 0}}, "r²SCAN against HSE06": {"on_each_member's_sign": {"agree": 6, "disagree": 0}, "on_each_pair's_order": {"agree": 15, "disagree": 0}, "mean_difference": 0.1, "mean_absolute_difference_as_percent_of_the_mean_size": 2.4, "mean_absolute_difference_in_changes_between_members_as_percent_of_their_mean_size": 8.3}, "DD-RSH-CAM against HSE06": {"on_each_member's_sign": {"agree": 6, "disagree": 0}, "on_each_pair's_order": {"agree": 15, "disagree": 0}, "mean_difference": 0.372, "mean_absolute_difference_as_percent_of_the_mean_size": 8.5, "mean_absolute_difference_in_changes_between_members_as_percent_of_their_mean_size": 23.8}}}, {"quantity": "the acceptor level, at which it turns negative, in eV above the valence-band top", "methods_and_checks": ["Each member is one guest atom in a supercell at one k-point, corrected for the cell's size, and usually by a larger cell in r²SCAN, which in narrow gaps has four. With VASP its structures were searched for in PBEsol and relaxed in r²SCAN, with rVV10 where that is named. The hybrids HSE06 and DD-RSH-CAM, in our DFT code, start mainly from those and from each other's, and r²SCAN's levels are set against HSE06's band edges, so the three aren't independent. Spin–orbit coupling is left out. Where an element has several sites, members may be on different ones. A value that isn't settled is left out, and the members' own records have further doubts. On 104 measured levels r²SCAN was 14% of the gap off on average, which passed our mark. It missed on 3d metals on a site and in Ge. On 105 measured levels HSE06 was 13% of the gap off on average, which passed our mark. It missed on 3d metals on a site, on interstitials and in Ge. On 98 measured levels DD-RSH-CAM was 16% of the gap off on average, which passed our mark. It missed on 3d metals on a site, on interstitials, in Ge, on single acceptors, on interstitial hydrogen and on 3d metals. The tests of the method as it's run here weren't blind: the calculation, and our rules for which values count, were refined after results on those cases had been seen, though nothing was fitted to them. In earlier blind tests against measurement, all three passed our mark on hydrogen and missed it on single donors, and r²SCAN passed it on 3d metals and missed it on single acceptors. A level in the gap is never negative, so the tally of signs says nothing here."], "members": [{"member": "ZrO2 (P2_1/c)", "note": "It is (+1/−1) in r²SCAN. It is (+1/−2) in HSE06 and DD-RSH-CAM. It was also given starting structures that our other runs suggested, which other members may have lacked.", "r²SCAN": 1.24, "HSE06": 1.39, "DD-RSH-CAM": 2.08}, {"member": "HfZrO4 (Cmmm)", "note": "It is (+2/−1) in r²SCAN. It is (0/−2) in DD-RSH-CAM.", "r²SCAN": 0.53, "HSE06": 0.66, "DD-RSH-CAM": 1.69}, {"member": "HfZrO4 (P-1)", "note": "It is (+1/−1) in r²SCAN and HSE06. It is (+1/−2) in DD-RSH-CAM. It was also given starting structures that our other runs suggested, which other members may have lacked.", "r²SCAN": 1.15, "HSE06": 1.33, "DD-RSH-CAM": 2.07}, {"member": "ZrO2 (Pca2_1)", "note": "It is (+1/−1) in r²SCAN and HSE06. It is (+1/−2) in DD-RSH-CAM.", "r²SCAN": 1.15, "HSE06": 1.31, "DD-RSH-CAM": 1.83}, {"member": "HfZrO4 (P2_1)", "note": "It is (+1/−1) in r²SCAN and HSE06. It isn't settled in DD-RSH-CAM. It was also given starting structures that our other runs suggested, which other members may have lacked.", "r²SCAN": 1.08, "HSE06": 1.24}, {"member": "ZrO2 (P4_2/nmc)", "note": "It is (+1/−1) in r²SCAN. It is (+3/−2) in HSE06 and DD-RSH-CAM. At a charge of +7 the larger supercell gave no usable energy for its lowest state. It was also given starting structures that our other runs suggested, which other members may have lacked.", "r²SCAN": 1.58, "HSE06": 1.69, "DD-RSH-CAM": 2.3}, {"member": "ZrSiO4 (I4_1/amd)", "note": "It is (+1/−1) in HSE06. It is (+1/−2) in DD-RSH-CAM. It isn't settled in r²SCAN. It has no larger supercell.", "HSE06": 1.06, "DD-RSH-CAM": 2.01}], "agreement": {"margin": 0.05, "all methods": {"on_each_member's_sign": {"agree": 7, "disagree": 0}, "on_each_pair's_order": {"agree": 17, "disagree": 1, "too_close_to_tell": 2}}, "r²SCAN against HSE06": {"on_each_member's_sign": {"agree": 6, "disagree": 0}, "on_each_pair's_order": {"agree": 14, "disagree": 0, "too_close_to_tell": 1}, "mean_difference": -0.148, "mean_absolute_difference_as_percent_of_the_mean_size": 11.7, "mean_absolute_difference_in_changes_between_members_as_percent_of_their_mean_size": 8.0}, "DD-RSH-CAM against HSE06": {"on_each_member's_sign": {"agree": 6, "disagree": 0}, "on_each_pair's_order": {"agree": 12, "disagree": 1, "too_close_to_tell": 2}, "mean_difference": 0.757, "mean_absolute_difference_as_percent_of_the_mean_size": 61.0, "mean_absolute_difference_in_changes_between_members_as_percent_of_their_mean_size": 58.8}}}, {"quantity": "formation energy from the elements at 0 K, with the Fermi level in mid-gap, in eV", "methods_and_checks": ["The guest comes from its element at 0 K, and any atom that it replaces returns to its own, so no compound limits their chemical potentials. The Fermi level is in the middle of HSE06's gap, and each method has its own lowest charge there. The elements have r²SCAN's structures and magnetic orders in each method, but for weak moments and moves worth under 0.05 eV, and any change that r²SCAN found in a larger supercell is added in each. Unless it's noted otherwise, the r²SCAN and rev-vdW-DF2 values are VASP's, shifted by our DFT code's difference from it on single points in r²SCAN. The HSE06 value comes from the same code and supercells as its levels, with no dispersion forces. The rev-vdW-DF2 value comes from single points in VASP on r²SCAN's structures and spins, at each charge within 0.5 eV of the lowest in r²SCAN. HSE06's and rev-vdW-DF2's formation energies haven't been checked against measurements."], "members": [{"member": "ZrO2 (P2_1/c)", "note": "HSE06's value rests on elemental Zr, and a hybrid is poorly suited to a metal with partly filled d bands. It was also given starting structures that our other runs suggested, which other members may have lacked.", "r²SCAN": 9.8, "HSE06": 9.54, "rev-vdW-DF2": 9.43}, {"member": "HfZrO4 (Cmmm)", "note": "HSE06's value rests on elemental Zr, and a hybrid is poorly suited to a metal with partly filled d bands.", "r²SCAN": 9.33, "HSE06": 9.06, "rev-vdW-DF2": 9.09}, {"member": "HfZrO4 (P-1)", "note": "HSE06's value rests on elemental Zr, and a hybrid is poorly suited to a metal with partly filled d bands. It was also given starting structures that our other runs suggested, which other members may have lacked.", "r²SCAN": 9.65, "HSE06": 9.41, "rev-vdW-DF2": 9.38}, {"member": "ZrO2 (Pca2_1)", "note": "HSE06's value rests on elemental Zr, and a hybrid is poorly suited to a metal with partly filled d bands.", "r²SCAN": 9.44, "HSE06": 9.19, "rev-vdW-DF2": 9.07}, {"member": "HfZrO4 (P2_1)", "note": "HSE06's value rests on elemental Zr, and a hybrid is poorly suited to a metal with partly filled d bands. It was also given starting structures that our other runs suggested, which other members may have lacked.", "r²SCAN": 9.25, "HSE06": 9.0, "rev-vdW-DF2": 8.98}, {"member": "ZrO2 (P4_2/nmc)", "note": "HSE06's value rests on elemental Zr, and a hybrid is poorly suited to a metal with partly filled d bands. At a charge of +7 the larger supercell gave no usable energy for its lowest state. It was also given starting structures that our other runs suggested, which other members may have lacked.", "r²SCAN": 9.66, "HSE06": 9.37, "rev-vdW-DF2": 9.36}, {"member": "ZrSiO4 (I4_1/amd)", "note": "HSE06's value rests on elemental Zr, and a hybrid is poorly suited to a metal with partly filled d bands. It has no larger supercell.", "r²SCAN": 10.54, "HSE06": 10.11, "rev-vdW-DF2": 10.34}], "agreement": {"margin": 0.1, "all methods": {"on_each_member's_sign": {"agree": 7, "disagree": 0}, "on_each_pair's_order": {"agree": 15, "disagree": 0, "too_close_to_tell": 6}}, "HSE06 against r²SCAN": {"on_each_member's_sign": {"agree": 7, "disagree": 0}, "on_each_pair's_order": {"agree": 19, "disagree": 0, "too_close_to_tell": 2}, "mean_difference": -0.284, "mean_absolute_difference_as_percent_of_the_mean_size": 2.9, "mean_absolute_difference_in_changes_between_members_as_percent_of_their_mean_size": 13.3}, "rev-vdW-DF2 against r²SCAN": {"on_each_member's_sign": {"agree": 7, "disagree": 0}, "on_each_pair's_order": {"agree": 15, "disagree": 0, "too_close_to_tell": 6}, "mean_difference": -0.289, "mean_absolute_difference_as_percent_of_the_mean_size": 3.0, "mean_absolute_difference_in_changes_between_members_as_percent_of_their_mean_size": 15.9}}}]}